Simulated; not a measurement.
{"formula": "Na2YMnO4", "space_group": "C2/c", "property": "band gap", "method": {"name": "HSE06, without phonons or spin–orbit coupling", "program": "dft", "known_error": "In our tests on 44 magnetic insulators of 3d metals, HSE06 missed the measured gap, mostly an edge of absorption, by 0.7 eV on average, and was usually too wide."}, "notes": ["Whether the gap is direct is judged in the zone of the magnetic cell, which is twice as large as the crystal's primitive cell and folds its bands.", "Excitations within a partly filled d shell can absorb light far below this gap.", "The remaining notes are on the crystal's structure and ground state.", "r²SCAN+U can choose the wrong magnetic order, or give one to a crystal that really has none."], "values": {"band_gap_eV": 3.84, "gap_type": "indirect", "least_direct_gap_eV": 3.9, "sizes_of_the_largest_moments_within_atomic_spheres_μB": {"Mn": 3.37}}, "structure": {"cell": {"a": 9.07, "b": 8.944, "c": 6.571, "beta": 132.38}, "sites": [["Na", "4a", 0, 0, 0], ["Na", "4c", 0.25, 0.25, 0], ["Y", "4d", 0.25, 0.25, 0.5], ["Mn", "4b", 0, 0.5, 0], ["O", "8f", 0.011, 0.2774, 0.0308], ["O", "8f", 0.2232, 0.4964, 0.5174]], "relaxed_in": "r²SCAN+U (U = 1.7 eV on Mn)", "starting_structure": "a calculated one from the Alexandria database"}, "ground_state": {"method": "r²SCAN+U", "program": "dft", "energy_above_hull_meV_per_atom": 70, "band_gap_eV": 2.48, "magnetic_order": "antiferromagnetic"}, "run_times": {"this_property": ["HSE06 single point with band energies (32 atoms, 24 k-points, bands at 6 k-points, spin-polarised): 2.1 min on 16 vCPUs (Intel Xeon)."]}}